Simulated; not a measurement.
{"subject": "A step of wet etching: the Si–O bond of Si(OH)₂F–OSi(OH)₃, attacked in water by H₂O₂, keeping its O–O bond, with 3 further water molecules", "context": "The cluster is a free molecule that stands for one site of SiO₂, with no lattice to hold it. The etchant is met in peroxide baths. Clusters and etchants are crossed systematically, so this needn't be a workable etch, and one step's rate isn't a film's etch rate.", "cluster_smiles": "O[Si](O)(O)[O:2][Si:1](O)(O)F", "etchant_smiles": "[OH:3]O", "numbered_atoms": "1 is the centre, 2 leaves it, and 3 or an atom like it attacks. Protons on N, O, S and halogens are free to move, so the names are of the starting forms.", "total_charge": 0, "method": {"search": "A learned potential (OrbMol-v2), with a correction for the solvent that we fitted to DFT, searched at random for the complexes, intermediates and saddles, with protons passing directly or by way of the other molecules. It kept only paths on which the named etchant breaks the named bond, though a water may bind the centre too, and which leave the cluster's other bonds whole. So an attack by another of the molecules, on another bond or on a capping group may be faster. Most of that search ran on a quicker network that we taught to copy the potential, which then refined the lowest. All structures are closed shells, so no path by way of radicals, or of the solid's own electrons and holes, was searched.", "structures_and_vibrations": "B3LYP-D4 in PySCF, in a C-PCM continuum of water with SMD's radii (but at least 2 Å for metals), then converged the lowest candidates, followed each saddle downhill to both its ends by relaxations in short steps, and gave the vibrations, by differences of its forces. Its basis is def2-SVP on H to F, and def2-TZVP on heavier atoms without the main groups' f functions, with diffuse functions on N, chalcogens and halogens. Every structure, vibration and energy here is from DFT or beyond. ", "energies": "Final energies are single points by PySCF, in the def2-TZVPD basis with density fitting, in SMD's continuum of water at 25 °C, with SMD18's radii for Br and I and at least 2 Å for each metal. Elements past Kr have def2's scalar-relativistic core potentials, and there is no other relativity, no spin–orbit coupling and no counterpoise correction. The second continuum is C-PCM, with 1.2 times the van der Waals radii (1.32 Å for H, and at least 2.4 Å for metals) and no surface tensions. The values in a vacuum are on the same structures. There most ions with two or more negative charges don't bind their last electrons, which only the basis holds in. CCSD(T) is a composite estimate of its basis limit in a vacuum, with ωB97M-V's solvation energy added: Hartree–Fock in quadruple zeta, MP2's correlation extrapolated from triple and quadruple zeta (both by PySCF), and Psi4's DLPNO-CCSD(T) less its local MP2 in triple zeta, with its normal cut-offs, but for a tight one on pairs and looser ones on triples. The bases are jun-cc-pV(n+d)Z for H, B to F and Al to Cl, cc-pwCVnZ for the d block, and aug-cc-pwCVnZ less its highest diffuse shell for the heavier p block, with core potentials from Cu on. The d block's outer cores and the heavier p block's d shells are correlated, and other cores are frozen. On 14 small reactions of ours, the local approximation was 0.014 eV (0.6% of their mean size) from canonical CCSD(T) on average, and at most 0.04 eV (3%), and bound every complex a little too weakly.", "charges_and_bond_orders": "Charges, Wiberg's bond orders (both in intrinsic atomic orbitals) and frontier levels are ωB97M-V's in SMD. Atoms are numbered by their lines in that point's own structure, and angles are in degrees.", "free_energies": "A free energy adds to each method's energy the zero-point and thermal terms of a rigid rotor and harmonic oscillator, with Grimme's free-rotor entropy for soft modes, at 1 mol/L. Each state is the lowest arrangement that was found for it, with no symmetry number or entropy of conformers, so values are for one bond. Changes of conformer and of hydrogen bonds, the moves of protons away from an intermediate's centre or within the reactants' and products' complexes, and a metal's uptake of water are all taken to be fast.", "barriers_and_rates": "The barrier is the largest rise in free energy along the path, from the separate reactants, their complex, or any intermediate that is reached before that rise's top. B3LYP-D4, with estimated thermal terms, judges which minima off the path are so reached. But where such a minimum seemed deep enough to raise the barrier, and its way in lay within about 30 kJ/mol of that top, ωB97M-V at 25 °C settles it for all methods. Every method's barrier is along the path that is lowest by ωB97M-V, which needn't be its own lowest. Rates are Eyring's, with no tunnelling or recrossing. The continuum is that of pure water at 25 °C at every temperature, which is a rough stand-in for a hot or concentrated bath, and its own entropy is counted in the energy. Bringing molecules together costs a gas's entropy here, so a barrier from the separate reactants probably grows too fast with temperature, by roughly 15 kJ/mol in 100 K, and these rates give no reliable activation energy."}, "known_errors": "These calculations missed their check against measurements, in every method. On 31 measured rates of molecules in water, ωB97M-V's barriers are 13 kJ/mol (17%) off on average, which is over a hundredfold in rate. It orders 49 of 53 clearly different pairs of molecules' rates rightly, but its differences are about as far off as the measured ones are large. Against 19 etch rates of Si, Ge and their compounds, each taken as one site's barrier, it's 27 kJ/mol (30%) off, and orders only 16 of 21 clear pairs rightly, so it doesn't predict selectivities. Its 22 activation energies are 30 kJ/mol (51%) too low on average. No molecule tested an oxidation, fluoride's attack on Si, or any bond of Si or Ge but Si–O, and nothing tested HfO₂, ZrO₂, a low-k film or any III–V compound but AlN. For Si–O bonds, ωB97M-V's barriers are 13 kJ/mol (19%) too high on average for four methylsiloxanes with H₃O⁺ and OH⁻, but 30 (30%) too low against six etch rates of silica. In our own tests, three new searches in place of the one, with an earlier and less thorough way of following them up, moved 102 barriers by 4 kJ/mol (6%) on average, 13 of them by over 10, and by at most 26. Converging and vibrating the structures again in a triple-zeta basis on every atom moved 21 smaller cases' barriers by 1.2 kJ/mol (1.4%) on average, and by at most 4. The forces leave out the grid's response. Adding it, on a finer grid, moved 34 structures' free energies by 0.3 kJ/mol on average (0.4% of a typical barrier), and by at most 3.", "separate_reactants": {"about": "The zero of every level is the cluster alone at 1 mol/L, and the etchant together with its waters at 1 mol/L, each in the continuum.", "cluster": {"centre": "Si6", "centre's_charge": 2.04, "centre's_neighbours": [{"atoms": "Si6–O5", "group": "O(Si), which leaves", "length_ang": 1.609, "bond_order": 0.73, "charge": -1.03, "hydrogen_bonds_accepted": 0}, {"atoms": "Si6–O7", "group": "OH", "length_ang": 1.621, "bond_order": 0.78, "charge": -0.91, "hydrogen_bonds_accepted": 0, "angle_from_the_leaving_atom": 114}, {"atoms": "Si6–O8", "group": "OH", "length_ang": 1.618, "bond_order": 0.78, "charge": -0.91, "hydrogen_bonds_accepted": 0, "angle_from_the_leaving_atom": 109}, {"atoms": "Si6–F9", "group": "F", "length_ang": 1.608, "bond_order": 0.63, "charge": -0.58, "hydrogen_bonds_accepted": 0, "angle_from_the_leaving_atom": 106}], "highest_filled_eV": -11.588, "lowest_empty_eV": 0.46, "imaginary_modes_counted_as_real_per_cm": ["20i"]}, "etchant_with_its_waters": {"molecules": "H₂O₂ + 3 H₂O", "highest_filled_eV": -10.452}}, "mechanism": "associative: the centre takes a new group, and the bond breaks afterwards", "lowest_path_found": [{"point": "the reactants' complex", "molecules": "Si₂H₅O₆F + H₂O₂ + 3 H₂O", "free_energy_at_25_C_kJ_per_mol": {"ωB97M-V": 12.7, "PBE0-D3(BJ)": 4.5, "r²SCAN-D4": 2.7, "LC-ωPBE-D3(BJ)": 16.2, "ωB97M-V in C-PCM": 10.9}, "energy_without_thermal_terms_by_ωB97M-V_kJ_per_mol": -65.8, "centre": "Si6", "centre's_charge": 2.01, "centre's_neighbours": [{"atoms": "Si6–O5", "group": "O(Si), which leaves", "length_ang": 1.621, "bond_order": 0.72, "charge": -1.03, "hydrogen_bonds_accepted": 0}, {"atoms": "Si6–O7", "group": "OH", "length_ang": 1.626, "bond_order": 0.76, "charge": -0.91, "hydrogen_bonds_accepted": 1, "angle_from_the_leaving_atom": 111}, {"atoms": "Si6–O8", "group": "OH", "length_ang": 1.618, "bond_order": 0.79, "charge": -0.93, "hydrogen_bonds_accepted": 0, "angle_from_the_leaving_atom": 112}, {"atoms": "Si6–F9", "group": "F", "length_ang": 1.601, "bond_order": 0.63, "charge": -0.58, "hydrogen_bonds_accepted": 0, "angle_from_the_leaving_atom": 107}]}, {"point": "saddle 1", "what": "Between the two ends of its descents, Si6–O11 forms and H21 moves from O11 to O13.", "unstable_mode_per_cm": "491i", "that_mode_mostly_changes": ["O13–H21", "O11–H21"], "free_energy_at_25_C_kJ_per_mol": {"ωB97M-V": 47.9, "PBE0-D3(BJ)": 44.4, "r²SCAN-D4": 32.2, "LC-ωPBE-D3(BJ)": 48.7, "ωB97M-V in C-PCM": 51.7}, "energy_without_thermal_terms_by_ωB97M-V_kJ_per_mol": -24.8, "centre": "Si6", "centre's_charge": 1.93, "centre's_neighbours": [{"atoms": "Si6–O5", "group": "O(Si), which leaves", "length_ang": 1.659, "bond_order": 0.66, "charge": -1.02, "hydrogen_bonds_accepted": 0}, {"atoms": "Si6–O7", "group": "OH", "length_ang": 1.65, "bond_order": 0.74, "charge": -0.91, "hydrogen_bonds_accepted": 0, "angle_from_the_leaving_atom": 118}, {"atoms": "Si6–O8", "group": "OH", "length_ang": 1.667, "bond_order": 0.69, "charge": -0.89, "hydrogen_bonds_accepted": 1, "angle_from_the_leaving_atom": 119}, {"atoms": "Si6–F9", "group": "F", "length_ang": 1.676, "bond_order": 0.53, "charge": -0.63, "hydrogen_bonds_accepted": 0, "angle_from_the_leaving_atom": 95}, {"atoms": "Si6–O11", "group": "OH(O)", "length_ang": 1.948, "bond_order": 0.36, "charge": -0.43, "hydrogen_bonds_accepted": 0, "angle_from_the_leaving_atom": 85}], "other_changing_bonds": [{"atoms": "O11–H21", "length_ang": 1.197, "bond_order": 0.43}, {"atoms": "O13–H21", "length_ang": 1.227, "bond_order": 0.41}]}, {"point": "intermediate 1", "what": "an adduct", "molecules": "Si₂H₆O₈F⁻ + H₃O⁺ + 2 H₂O", "free_energy_at_25_C_kJ_per_mol": {"ωB97M-V": 47.7, "PBE0-D3(BJ)": 44.0, "r²SCAN-D4": 32.9, "LC-ωPBE-D3(BJ)": 48.7, "ωB97M-V in C-PCM": 52.3}, "energy_without_thermal_terms_by_ωB97M-V_kJ_per_mol": -32.7, "centre": "Si6", "centre's_charge": 1.91, "centre's_neighbours": [{"atoms": "Si6–O5", "group": "O(Si), which leaves", "length_ang": 1.662, "bond_order": 0.65, "charge": -1.02, "hydrogen_bonds_accepted": 0}, {"atoms": "Si6–O7", "group": "OH", "length_ang": 1.66, "bond_order": 0.74, "charge": -0.91, "hydrogen_bonds_accepted": 0, "angle_from_the_leaving_atom": 121}, {"atoms": "Si6–O8", "group": "OH", "length_ang": 1.688, "bond_order": 0.66, "charge": -0.88, "hydrogen_bonds_accepted": 1, "angle_from_the_leaving_atom": 118}, {"atoms": "Si6–F9", "group": "F", "length_ang": 1.697, "bond_order": 0.51, "charge": -0.64, "hydrogen_bonds_accepted": 0, "angle_from_the_leaving_atom": 94}, {"atoms": "Si6–O11", "group": "O(O)", "length_ang": 1.853, "bond_order": 0.44, "charge": -0.5, "hydrogen_bonds_accepted": 1, "angle_from_the_leaving_atom": 84}]}, {"point": "saddle 2", "what": "Between the two ends of its descents, H24 moves from O13 to O5.", "unstable_mode_per_cm": "517i", "that_mode_mostly_changes": ["O13–H24", "O5–H24"], "free_energy_at_25_C_kJ_per_mol": {"ωB97M-V": 71.4, "PBE0-D3(BJ)": 70.2, "r²SCAN-D4": 57.1, "LC-ωPBE-D3(BJ)": 73.9, "ωB97M-V in C-PCM": 72.2}, "energy_without_thermal_terms_by_ωB97M-V_kJ_per_mol": -1.5, "centre": "Si6", "centre's_charge": 1.91, "centre's_neighbours": [{"atoms": "Si6–O5", "group": "OH(Si), which leaves", "length_ang": 1.808, "bond_order": 0.45, "charge": -0.91, "hydrogen_bonds_accepted": 0}, {"atoms": "Si6–O7", "group": "OH", "length_ang": 1.662, "bond_order": 0.71, "charge": -0.9, "hydrogen_bonds_accepted": 0, "angle_from_the_leaving_atom": 88}, {"atoms": "Si6–O8", "group": "OH", "length_ang": 1.657, "bond_order": 0.73, "charge": -0.92, "hydrogen_bonds_accepted": 0, "angle_from_the_leaving_atom": 90}, {"atoms": "Si6–F9", "group": "F", "length_ang": 1.713, "bond_order": 0.5, "charge": -0.62, "hydrogen_bonds_accepted": 0, "angle_from_the_leaving_atom": 175}, {"atoms": "Si6–O11", "group": "O(O)", "length_ang": 1.722, "bond_order": 0.62, "charge": -0.53, "hydrogen_bonds_accepted": 1, "angle_from_the_leaving_atom": 84}], "other_changing_bonds": [{"atoms": "O5–H24", "length_ang": 1.185, "bond_order": 0.43}, {"atoms": "O13–H24", "length_ang": 1.235, "bond_order": 0.39}]}, {"point": "intermediate 2", "what": "an adduct", "molecules": "Si₂H₇O₈F + 3 H₂O", "free_energy_at_25_C_kJ_per_mol": {"ωB97M-V": 71.4, "PBE0-D3(BJ)": 72.6, "r²SCAN-D4": 61.0, "LC-ωPBE-D3(BJ)": 75.7, "ωB97M-V in C-PCM": 69.1}, "energy_without_thermal_terms_by_ωB97M-V_kJ_per_mol": -5.1, "centre": "Si6", "centre's_charge": 1.92, "centre's_neighbours": [{"atoms": "Si6–O5", "group": "OH(Si), which leaves", "length_ang": 1.844, "bond_order": 0.41, "charge": -0.86, "hydrogen_bonds_accepted": 0}, {"atoms": "Si6–O7", "group": "OH", "length_ang": 1.657, "bond_order": 0.71, "charge": -0.9, "hydrogen_bonds_accepted": 0, "angle_from_the_leaving_atom": 87}, {"atoms": "Si6–O8", "group": "OH", "length_ang": 1.652, "bond_order": 0.74, "charge": -0.91, "hydrogen_bonds_accepted": 0, "angle_from_the_leaving_atom": 89}, {"atoms": "Si6–F9", "group": "F", "length_ang": 1.7, "bond_order": 0.51, "charge": -0.61, "hydrogen_bonds_accepted": 0, "angle_from_the_leaving_atom": 175}, {"atoms": "Si6–O11", "group": "O(O)", "length_ang": 1.716, "bond_order": 0.62, "charge": -0.53, "hydrogen_bonds_accepted": 1, "angle_from_the_leaving_atom": 83}]}, {"point": "saddle 3", "what": "Between the two ends of its descents, Si6–O5 breaks.", "unstable_mode_per_cm": "134i", "that_mode_mostly_changes": ["O5–Si6"], "free_energy_at_25_C_kJ_per_mol": {"ωB97M-V": 75.7, "PBE0-D3(BJ)": 77.8, "r²SCAN-D4": 69.8, "LC-ωPBE-D3(BJ)": 82.4, "ωB97M-V in C-PCM": 73.6}, "energy_without_thermal_terms_by_ωB97M-V_kJ_per_mol": 6.2, "centre": "Si6", "centre's_charge": 1.96, "centre's_neighbours": [{"atoms": "Si6–O5", "group": "OH(Si), which leaves", "length_ang": 2.246, "bond_order": 0.21, "charge": -0.88, "hydrogen_bonds_accepted": 0}, {"atoms": "Si6–O7", "group": "OH", "length_ang": 1.643, "bond_order": 0.73, "charge": -0.89, "hydrogen_bonds_accepted": 1, "angle_from_the_leaving_atom": 81}, {"atoms": "Si6–O8", "group": "OH", "length_ang": 1.632, "bond_order": 0.77, "charge": -0.9, "hydrogen_bonds_accepted": 0, "angle_from_the_leaving_atom": 83}, {"atoms": "Si6–F9", "group": "F", "length_ang": 1.632, "bond_order": 0.59, "charge": -0.61, "hydrogen_bonds_accepted": 0, "angle_from_the_leaving_atom": 179}, {"atoms": "Si6–O11", "group": "O(O)", "length_ang": 1.686, "bond_order": 0.64, "charge": -0.54, "hydrogen_bonds_accepted": 1, "angle_from_the_leaving_atom": 78}], "other_imaginary_modes_counted_as_real_per_cm": ["55i"]}, {"point": "the products' complex", "molecules": "SiH₃O₄F + SiH₄O₄ + 3 H₂O", "free_energy_at_25_C_kJ_per_mol": {"ωB97M-V": 45.8, "PBE0-D3(BJ)": 39.7, "r²SCAN-D4": 33.6, "LC-ωPBE-D3(BJ)": 50.7, "ωB97M-V in C-PCM": 45.7}, "energy_without_thermal_terms_by_ωB97M-V_kJ_per_mol": -27.7, "centre": "Si6", "centre's_charge": 2.0, "centre's_neighbours": [{"atoms": "Si6–O5", "group": "OH(Si), which leaves", "length_ang": 3.38, "bond_order": 0, "charge": -0.9, "hydrogen_bonds_accepted": 1}, {"atoms": "Si6–O7", "group": "OH", "length_ang": 1.61, "bond_order": 0.79, "charge": -0.92, "hydrogen_bonds_accepted": 1}, {"atoms": "Si6–O8", "group": "OH", "length_ang": 1.611, "bond_order": 0.81, "charge": -0.92, "hydrogen_bonds_accepted": 0}, {"atoms": "Si6–F9", "group": "F", "length_ang": 1.6, "bond_order": 0.64, "charge": -0.58, "hydrogen_bonds_accepted": 0}, {"atoms": "Si6–O11", "group": "O(O)", "length_ang": 1.67, "bond_order": 0.65, "charge": -0.56, "hydrogen_bonds_accepted": 1}]}], "barrier": {"at_25_C_kJ_per_mol": {"ωB97M-V": 75.7, "PBE0-D3(BJ)": 77.8, "r²SCAN-D4": 69.8, "LC-ωPBE-D3(BJ)": 82.4, "ωB97M-V in C-PCM": 73.6}, "range_over_the_methods_kJ_per_mol": 12.6, "that_range_as_percent_of_ωB97M-V's_barrier": 17, "by_ωB97M-V_it_runs": "from the separate reactants to saddle 3", "its_parts_by_ωB97M-V_kJ_per_mol": {"energy_in_a_vacuum": -18.6, "the_continuum": 24.8, "zero_point_energy": 10.0, "thermal_enthalpy": -4.1, "minus_T_times_entropy": 63.8}, "the_same_rise_by_the_structures'_B3LYP-D4_kJ_per_mol": 72.8}, "rates": [{"celsius": 25, "barrier_by_ωB97M-V_kJ_per_mol": 75.7, "log10_of_the_rate_per_second_with_1_mol_per_L_of_etchant": {"ωB97M-V": -0.5, "PBE0-D3(BJ)": -0.8, "r²SCAN-D4": 0.6, "LC-ωPBE-D3(BJ)": -1.6, "ωB97M-V in C-PCM": -0.1}, "log10_of_the_dilute_rate_constant_from_the_separate_reactants_by_ωB97M-V_L_per_mol_s": -0.5}, {"celsius": 80, "barrier_by_ωB97M-V_kJ_per_mol": 87.7, "log10_of_the_rate_per_second_with_1_mol_per_L_of_etchant": {"ωB97M-V": -0.1, "PBE0-D3(BJ)": -0.4, "r²SCAN-D4": 0.8, "LC-ωPBE-D3(BJ)": -1.1, "ωB97M-V in C-PCM": 0.2}}], "net_reaction": {"about": "That bond's reaction with the neutral reagent, between separate molecules in the continuum with no explicit water, each at 1 mol/L but for water, which is pure. Against eight measured equilibria, ωB97M-V's net reactions are 28 kJ/mol (109%) too favourable for the four in which HF replaces a borate's OH, and 6 (47%) off on average for the rest.", "smiles": "OO + O[Si](O)(O)O[Si](O)(O)F >> OO[Si](O)(O)F + O[Si](O)(O)O", "free_energy_at_25_C_kJ_per_mol": {"ωB97M-V": 32.0, "PBE0-D3(BJ)": 33.8, "r²SCAN-D4": 29.2, "LC-ωPBE-D3(BJ)": 36.5, "CCSD(T)": 33.0, "ωB97M-V in C-PCM": 32.4}, "energy_without_thermal_terms_by_ωB97M-V_kJ_per_mol": 36.3}, "other_saddles_or_held_points": {"about": "These are the structures' own B3LYP-D4 energies, with no thermal terms, above the reactants' complex. None is on the paths above.", "list": [{"between": ["the reactants' complex", "an adduct"], "is_a_saddle": true, "energy_kJ_per_mol": 48.8, "changing_bonds_ang": ["Si–O 2.47"]}, {"between": ["the reactants' complex", "an adduct"], "is_a_saddle": true, "energy_kJ_per_mol": 49.7, "changing_bonds_ang": ["Si–O 2.22"]}, {"between": ["the products' complex", "intermediate 1"], "is_a_saddle": true, "energy_kJ_per_mol": 95.3, "changing_bonds_ang": ["O–Si 1.90", "O–H 1.16", "O–H 1.27"]}]}, "starts_in_the_search": 10009, "series": ["Si–OSi(OH)₃, with OH or F on the centre, in which what changes is the number of F groups on the centre", "M(OH)₂F–OM(OH)₃, in which what changes is the element M", "Si(OH)₂F–OSi(OH)₃ with each etchant"], "structures_ang": {"the separate cluster": ["O -1.373 -2.008 1.056", "Si -1.193 -0.834 -0.059", "O -0.459 -1.336 -1.431", "O -2.723 -0.322 -0.278", "O -0.245 0.373 0.488", "Si 1.176 1.127 0.499", "O 1.483 1.993 -0.837", "O 2.341 0.025 0.709", "F 1.125 2.130 1.755", "H -0.593 -2.498 1.358", "H -0.848 -2.066 -1.935", "H -2.898 0.391 -0.910", "H 0.929 2.752 -1.075", "H 3.277 0.275 0.660"], "the reactants' complex": ["O -1.444 2.053 -2.703", "Si -0.503 1.448 -1.522", "O 0.879 2.299 -1.589", "O -0.259 -0.159 -1.747", "O -1.238 1.646 -0.069", "Si -1.366 1.058 1.437", "O 0.077 0.550 1.988", "O -2.541 -0.048 1.559", "F -1.801 2.284 2.370", "O 0.954 -1.941 1.556", "O 0.065 -3.029 1.247", "O 2.352 1.394 0.526", "O 2.074 -1.036 -0.707", "O -1.850 -1.874 -0.296", "H -2.350 1.730 -2.811", "H 1.525 2.114 -0.863", "H 0.617 -0.536 -1.463", "H 0.314 -0.414 1.891", "H -2.473 -0.795 0.911", "H 1.435 -1.767 0.700", "H -0.652 -2.604 0.702", "H 1.679 1.229 1.221", "H 3.095 1.840 0.960", "H 2.790 -1.437 -1.222", "H 2.430 -0.200 -0.322", "H -1.364 -1.340 -0.970", "H -2.446 -2.463 -0.784"], "saddle 1": ["O -0.707 -2.522 -0.430", "Si 0.755 -1.822 -0.148", "O 1.864 -2.805 -0.837", "O 1.110 -1.676 1.433", "O 0.615 -0.371 -0.855", "Si 1.312 1.128 -0.992", "O 1.555 1.719 -2.513", "O 1.398 2.117 0.347", "F 2.875 0.571 -0.757", "O -1.270 1.114 -2.169", "O -0.516 1.785 -1.144", "O -2.981 -1.000 0.090", "O -1.852 1.273 0.812", "O 0.233 0.687 2.474", "H -0.833 -3.452 -0.186", "H 2.802 -2.656 -0.647", "H 0.779 -0.878 1.915", "H 2.446 1.570 -2.863", "H 0.759 2.844 0.412", "H -1.067 0.172 -1.987", "H -1.166 1.566 -0.163", "H -2.226 -1.605 -0.090", "H -3.502 -1.439 0.781", "H -1.217 1.059 1.543", "H -2.315 0.409 0.585", "H 0.827 1.292 1.978", "H 0.324 0.919 3.411"], "intermediate 1": ["O -0.765 -2.737 -0.522", "Si 0.664 -1.967 -0.235", "O 1.817 -2.934 -0.875", "O 0.978 -1.782 1.354", "O 0.491 -0.535 -0.967", "Si 1.264 0.928 -1.122", "O 1.622 1.537 -2.624", "O 1.499 1.854 0.270", "F 2.812 0.244 -1.006", "O -0.461 3.073 -1.155", "O -0.452 1.627 -1.171", "O -3.059 -1.303 -0.007", "O -2.017 0.938 0.658", "O 0.028 0.630 2.271", "H -0.853 -3.663 -0.250", "H 2.746 -2.707 -0.717", "H 0.625 -0.977 1.804", "H 0.905 2.037 -3.039", "H 2.419 1.897 0.571", "H 0.090 3.272 -0.370", "H -1.397 1.217 -0.148", "H -2.291 -1.895 -0.191", "H -3.548 -1.727 0.715", "H -1.369 0.788 1.413", "H -2.451 0.034 0.424", "H 0.619 1.208 1.731", "H 0.082 0.946 3.186"], "saddle 2": ["O 0.652 -1.809 1.455", "Si 1.525 -0.506 1.016", "O 2.683 -0.849 -0.077", "O 2.308 0.116 2.298", "O 0.509 0.615 0.296", "Si -0.947 1.445 0.975", "O -0.421 1.030 2.496", "O -0.457 2.858 0.261", "F -2.404 2.119 1.571", "O -3.261 0.404 -0.081", "O -1.821 0.316 0.014", "O 1.219 -1.639 -2.339", "O 0.793 0.950 -2.081", "O -0.938 -2.174 -0.742", "H 0.029 -2.143 0.765", "H 2.381 -1.242 -0.925", "H 1.725 0.565 2.933", "H -1.013 1.260 3.226", "H -1.074 3.597 0.359", "H -3.485 1.071 0.602", "H -1.388 -1.313 -0.574", "H 0.986 0.022 -2.404", "H 0.393 -1.987 -1.922", "H 0.672 0.823 -0.859", "H 1.579 1.487 -2.280", "H 1.394 -2.183 -3.122", "H -1.639 -2.833 -0.860"], "intermediate 2": ["O 0.646 -1.798 1.443", "Si 1.537 -0.513 1.004", "O 2.670 -0.844 -0.111", "O 2.324 0.119 2.274", "O 0.507 0.625 0.292", "Si -0.980 1.462 0.993", "O -0.424 1.001 2.485", "O -0.468 2.870 0.297", "F -2.425 2.117 1.604", "O -3.268 0.442 -0.115", "O -1.831 0.343 0.008", "O 1.249 -1.685 -2.314", "O 0.803 0.990 -2.156", "O -0.949 -2.164 -0.733", "H 0.018 -2.129 0.754", "H 2.347 -1.242 -0.954", "H 1.750 0.548 2.931", "H -1.003 1.195 3.236", "H -1.077 3.618 0.390", "H -3.512 1.066 0.600", "H -1.405 -1.305 -0.580", "H 1.009 0.073 -2.465", "H 0.411 -2.008 -1.904", "H 0.662 0.827 -0.741", "H 1.585 1.525 -2.369", "H 1.471 -2.305 -3.024", "H -1.646 -2.829 -0.842"], "saddle 3": ["O 1.794 -2.404 1.839", "Si 1.947 -1.490 0.493", "O 2.590 -2.419 -0.688", "O 2.955 -0.231 0.663", "O 0.430 -0.956 0.098", "Si -1.254 -0.211 1.384", "O -0.211 -0.667 2.569", "O -2.125 -1.318 0.560", "F -2.475 0.368 2.299", "O -1.853 2.137 0.362", "O -0.782 1.188 0.570", "O 0.119 -0.036 -2.302", "O -2.114 1.602 -2.268", "O 1.800 2.181 0.587", "H 1.124 -2.035 2.449", "H 2.220 -3.303 -0.831", "H 2.567 0.688 0.636", "H -0.505 -0.499 3.478", "H -1.635 -1.875 -0.063", "H -2.003 2.023 -0.616", "H 1.979 2.634 -0.251", "H -2.946 1.149 -2.483", "H -0.689 0.527 -2.350", "H 0.300 -0.601 -0.846", "H -2.072 2.359 -2.875", "H -0.014 -0.739 -2.956", "H 0.851 1.925 0.543"], "the products' complex": ["O 2.375 0.076 0.350", "Si 1.851 -1.394 -0.117", "O 1.101 -2.263 1.043", "O 3.152 -2.315 -0.481", "O 0.813 -1.239 -1.386", "Si -2.171 -0.753 0.125", "O -1.425 -1.126 1.502", "O -1.805 -1.754 -1.083", "F -3.762 -0.835 0.274", "O -2.195 1.274 -1.480", "O -1.764 0.840 -0.166", "O -0.531 0.630 3.173", "O 0.311 1.174 -2.497", "O 0.516 1.930 0.985", "H 1.718 0.789 0.561", "H 0.202 -1.970 1.305", "H 3.812 -1.967 -1.098", "H -1.154 -0.431 2.194", "H -0.842 -1.747 -1.322", "H -1.319 1.292 -1.957", "H 0.697 2.875 0.868", "H 0.853 1.883 -2.112", "H -0.104 1.245 2.531", "H 0.734 -0.362 -1.841", "H 0.427 1.256 -3.458", "H -1.202 1.159 3.631", "H -0.288 1.734 0.457"]}, "run_times": ["search by a learned potential (OrbMol-v2) plus a model of solvation (27 atoms): 479 s on 32 vCPUs (AMD EPYC).", "convergence of saddles, with the descents to their ends, by B3LYP-D4 in C-PCM water, in PySCF, 9 runs (27 atoms): 128 to 858 s each on 16 vCPUs (AMD EPYC, Intel Xeon).", "relaxation of the lowest candidates by B3LYP-D4 in C-PCM water, in PySCF, 4 runs (27 atoms): 284 to 474 s each on 16 vCPUs (AMD EPYC, Intel Xeon).", "vibrations by B3LYP-D4 in C-PCM water, in PySCF, 7 runs (27 atoms): 474 to 884 s each on 32 vCPUs (AMD EPYC, Intel Xeon).", "def2-TZVPD single points in PySCF, in four functionals in SMD water, and in ωB97M-V also in C-PCM and a vacuum, 8 runs (27 atoms): 563 to 891 s each on 8 vCPUs (AMD EPYC, Intel Xeon).", "search by a learned potential (OrbMol-v2) plus a model of solvation, 2 runs (13 to 14 atoms): 110 to 121 s each on 16 vCPUs (AMD EPYC, Intel Xeon).", "relaxation of the lowest candidates by B3LYP-D4 in C-PCM water, in PySCF (14 atoms): 283 s on 8 vCPUs (AMD EPYC).", "vibrations by B3LYP-D4 in C-PCM water, in PySCF (14 atoms): 184 s on 16 vCPUs (AMD EPYC).", "relaxation of the lowest candidates by B3LYP-D4 in C-PCM water, in PySCF, 4 runs (4 to 13 atoms): 19 to 130 s each on 4 vCPUs (AMD EPYC).", "vibrations by B3LYP-D4 in C-PCM water, in PySCF, 4 runs (4 to 13 atoms): 13 to 184 s each on 4 vCPUs (AMD EPYC, Intel Xeon).", "search by a learned potential (OrbMol-v2) plus a model of solvation, 3 runs (4 to 9 atoms): 60 to 208 s each on 4 vCPUs (AMD EPYC).", "def2-TZVPD single points in PySCF, in four functionals in SMD water, and in ωB97M-V also in C-PCM and a vacuum, 5 runs (4 to 14 atoms): 22 to 247 s each on 4 vCPUs (AMD EPYC, Intel Xeon)."]}